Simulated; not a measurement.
{"formula": "Cr2Rh3Zn", "space_group": "Pmmm", "property": "magnetic ground state among collinear orders", "method": {"name": "r²SCAN", "program": "dft", "known_error": "On metals of V to Ni other than oxides and halides in our tests, it told rightly whether a magnet has a net moment or is an antiferromagnet in 82 of 96, made strong magnets' net moments 14% too large on average, and gave moments to 13 of 22 that have no magnetic order. Its competing phases and elements may have used any of our builds. Put on one zero, their energies agreed within 0.13 meV per atom in nine of ten, but about one magnetic run in fifty ended in another state."}, "notes": ["The moments are spins alone, and a site's is that within a sphere whose radius is about 0.4 of its atom's shortest bond.", "r²SCAN puts the magnetic metals Cr, Fe and Co too low in energy beside many of their compounds, so one that has been made can seem unstable, most of all where that element is among its competing phases.", "Plain r²SCAN's moments in the antiferromagnetic metals that we tested were about right where the measured ones are large, but 1 to 2 μB too high where those are about 2 μB or less. Plain r²SCAN also gives moments, small or large, to many metals that have no magnetic order.", "r²SCAN's large moments on Cr made several metals' volumes over 5% too large in our tests."], "caution": "Some of these results are doubtful; see the notes after them.", "values": {"magnetic_order": "antiferromagnetic", "kind_of_order_is_decided_in_this_method": true, "net_moment_μB_per_formula_unit": 0.0, "site_moments_μB": {"Cr": [2.76, -2.76]}, "list_of_orders": [{"order": "the ground state's order (spins opposed in all of the Cr–Cr pairs at 2.80 Å, half at 3.16 Å and all at 5.55 Å)", "energy_meV_per_magnetic_atom": -61}, {"order": "spins opposed in none of the Cr–Cr pairs at 2.80 Å, none at 3.16 Å and all at 5.55 Å", "energy_meV_per_magnetic_atom": -2.3}, {"order": "parallel spins", "energy_meV_per_magnetic_atom": 0}, {"order": "spins opposed in none of the Cr–Cr pairs at 2.80 Å, all at 3.16 Å and none at 5.55 Å", "energy_meV_per_magnetic_atom": 16.8}]}, "structure": {"cell": {"a": 2.786, "b": 3.487, "c": 8.348}, "sites": [["Cr", "2q", 0, 0, 0.1675], ["Rh", "1f", 0.5, 0.5, 0], ["Rh", "2t", 0.5, 0.5, 0.3317], ["Zn", "1c", 0, 0, 0.5]], "relaxed_in": "r²SCAN", "starting_structure": "a calculated one from the Alexandria database"}, "ground_state": {"method": "r²SCAN", "program": "dft", "energy_above_hull_meV_per_atom": 37}, "notes_on_the_results": {"notes": ["By their coarse meshes of k-points, the list's energies can be several meV off.", "The crystal's relaxation began in space group P4/mmm with 6 atoms in the primitive cell, and didn't keep that symmetry.", "Spins are opposed in all of the Cr–Cr pairs at 2.79 Å and in none at 3.49 Å.", "This is the lowest state found from 26 collinear starts. The list's distances and energies, per Cr, are from rougher runs with fewer k-points, on one structure from earlier in the search, far from the final one. With the two compared states relaxed and with the full k-points, this state lies 78 meV per Cr below parallel spins. The list leaves out further states, from +49 up."]}}